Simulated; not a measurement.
{"formula": "Zr4N5", "space_group": "I4/m", "property": "electric field gradients and quadrupole couplings", "method": {"name": "r²SCAN", "program": "dft", "known_error": "In our tests on 74 crystals, 83 quadrupole couplings of various elements lay typically 10% from the measured ones, and within 25% four times in five, though small ones can be far off."}, "notes": ["The gradients are for atoms at rest. Vzz is the tensor's principal value of largest size. A coupling is the size of eQVzz/h, for the isotope's tabulated quadrupole moment Q (Stone, IAEA, INDC(NDS)-0833, 2021). A site's number counts its element's sites in the structure's order."], "caution": "Some of these results are doubtful; see the notes after them.", "structure": {"cell": {"a": 7.255, "c": 4.463}, "sites": [["Zr", "8h", 0.1025, 0.2894, 0], ["N", "2a", 0, 0, 0], ["N", "8h", 0.1814, 0.6106, 0]], "relaxed_in": "r²SCAN", "starting_structure": "a calculated one from the Alexandria database"}, "values": {"sites": {"Zr": {"Vzz_1e21_V_per_m2": -6.26, "asymmetry": 0.97, "isotope": "91Zr", "quadrupole_coupling_size_MHz": 26.6, "highest_NQR_line_MHz": 7.09}, "N1": {"Vzz_1e21_V_per_m2": 0.62, "asymmetry": 0.0, "Vzz_axis": "along c", "isotope": "14N", "quadrupole_coupling_size_MHz": 0.308, "highest_NQR_line_MHz": 0.231}, "N2": {"Vzz_1e21_V_per_m2": -1.0, "asymmetry": 0.73, "Vzz_axis": "at right angles to c", "isotope": "14N", "quadrupole_coupling_size_MHz": 0.496, "highest_NQR_line_MHz": 0.463}}}, "ground_state": {"method": "r²SCAN", "program": "dft", "energy_above_hull_meV_per_atom": 56, "magnetic_order": "none"}, "notes_on_the_results": {"notes": ["By Löwdin's projections, N1's p orbital along the axis of Vzz holds 1.40 electrons, and the two across it 1.40 each on average; N2's p orbital along the axis of Vzz holds 1.44 electrons, and the two across it 1.41 each on average. These counts move charge from anions to cations, so they compare only between sites with like neighbours, and to about 0.03 electron. In our tests an imbalance of under 0.2 electron followed the gradient poorly.", "At Zr, a coarser mesh of k-points may change the gradient by up to a quarter, or by 0.04 × 10²¹ V/m² where it is small.", "Where the asymmetry is near 1, Vzz's sign and axis say little.", "The remaining notes are on the crystal's structure and ground state.", "The crystal lies 56 meV per atom above another structure of this formula, one from OQMD in space group C2/m."]}, "run_times": {"this_property": ["r²SCAN single point with electric field gradients, 2 runs (9 atoms): 10 s (2,048 k-points) and 14 s (4,000 k-points) on 16 vCPUs (AMD EPYC).", "r²SCAN single point (9 atoms, 768 k-points): 15 s on 4 vCPUs (AMD EPYC).", "Together these used 7.4 vCPU-minutes."]}}